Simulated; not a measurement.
{"material": "A free film of polar orthorhombic (Pca2₁) ZrO2 with (010) faces, 6 layers of cations thick, in a 2×1 cell, at its crystal's own lattice, bare, doped with 1 × (1 Ti for Zr) in the cell", "series": ["A free film of ZrO2, 6 layers of cations thick, with 4 in each, at its crystal's own lattice, doped with 1 × (1 Ti for Zr) in the cell. What changes is the phase and its face.", "A free film of a compound in the phase polar orthorhombic (Pca2₁) with (010) faces, 6 layers of cations thick, in a 2×1 cell, at its crystal's own lattice, bare, doped with 1 × (1 Ti for the host's cation) in the cell. What changes is the compound.", "A free film of polar orthorhombic (Pca2₁) ZrO2 with (010) faces, 6 layers of cations thick, in a 2×1 cell, at its crystal's own lattice, bare, doped with 1 × (a dopant's neutral group) in the cell. What changes is the dopant."], "method": "Plane-wave PAW DFT in VASP 6.6.1, with static nuclei and a 600 eV cutoff, on a neutral periodic film of Zr23TiO48 with 14 Å of vacuum and a dipole correction. It was cut from the crystal's r²SCAN+rVV10 structure (indexed on a cell of 5.273, 5.062 and 5.085 Å at 90.0°, 90.0° and 90.0°), with a face of 10.169 × 5.273 Å at 90.0°. Energies are on a 1×2 k-mesh that is shifted off Γ. Levels are on a 1×2 one with Γ, which can miss a band's edge, and so are HSE06's energies, as differences from r²SCAN+rVV10's. One-shot HSE06 is HSE06's energy and levels on r²SCAN+rVV10's orbitals, without self-consistency. There is no vibrational energy, substrate or electrode. The cell has 24 cation sites, 4 in each layer, so the dopants aren't dilute. At each depth the learned potential PET-MAD, with an electrostatic term of ours, searched their sites and surroundings, from the undoped film's r²SCAN+rVV10 structure. The dopants stay in the named layers of cations, or for an anion beside them, and anything that only balances their charge may lie about a layer further. The middle is only 2 layers under a face's, so it isn't the bulk. It is both central layers, which dopants may share, so the sign of the vacuum's step there can depend on which the search took. r²SCAN+rVV10 relaxed the lowest few, with every atom free and steps from PET-MAD, and the other functionals' values are single points on the lowest that keeps the phase, or failing that the lowest. For the solution energy the undoped film takes up 1 cation of rutile TiO2 and gives off 1 cation of monoclinic ZrO2. By our own mark, a doped film keeps its phase if the bonds of the half of its cations that lie furthest from the dopants are, as vectors, within 0.16 Å of the undoped film's on average.", "known_errors": ["r²SCAN+rVV10's segregation energies, against 4 estimated from annealed surfaces (Y in ZrO2 and Al2O3, Ca in MgO and Mg in Al2O3): 143% off on average (our mark is 50%), and 3 are too large in size; 4 of 4 have the right sign. This missed our marks. Their trends across dopants, and the solution energies, are unchecked.", "The crystals' ionisation energies in HSE06, one-shot or self-consistent, against 9 from photoemission on oxides and GaN: 7% off on average (our mark is 10%), and 3 are too large in size; the changes between them are 71% off (mark 50%), and 24 of 27 go the right way. This missed our marks.", "A search with twice the effort, from another seed, found a lower form, by over 0.05 eV a cell, in 3 of 35 of the dopants' depths that keep their phase. The largest gain was 1.05 eV a cell, or 70% of their mean solution energy.", "In PBEsol, Quantum ESPRESSO's energies for each area differ from VASP's by 1.1% on average, in 82 of our bare films.", "On average over the 319 of our bare ZrO2 films that had both, one-shot HSE06 differs from self-consistent HSE06 by 0.2% in the energy for each area, +0.05 eV (+0.6%) in the ionisation energy and +0.12 eV (+2.4%) in the gap.", "A dopant's own empty level may be further off. One-shot gaps are wider than self-consistent ones by 10% in TiO2, 32% in CeO2, and within 5% of them in our other compounds that had both.", "A doped film often has several nearly tied forms, and which is lowest can change the vacuum's step by 1 eV, or as much as its whole size."], "doubts": ["Some of these results are doubtful; see the notes after them."], "thickness_at_the_crystal's_density_nm": 1.52, "segregation_energy_eV_per_Ti": {"about": "The film's energy with the dopants there, over that with them in its middle.", "in the top layer": {"r²SCAN+rVV10": -0.496, "r²SCAN": -0.492, "PBEsol": -0.559, "LDA": -0.646, "one-shot HSE06": -0.623, "methods_agree_on_the_sign": "yes"}, "in the second layer": {"r²SCAN+rVV10": -0.324, "r²SCAN": -0.317, "PBEsol": -0.344, "LDA": -0.418, "one-shot HSE06": -0.431, "methods_agree_on_the_sign": "yes"}}, "about_the_edges": "Against the vacuum beside each face. The film's own edges are its last filled and first empty levels, wherever in the film they lie.", "the_undoped_film's_own_edges_eV": {"r²SCAN+rVV10": {"top": {"ionisation_energy": 7.99, "electron_affinity": 3.94}, "bottom": {"ionisation_energy": 7.99, "electron_affinity": 3.94}, "gap": 4.05}, "one-shot HSE06": {"top": {"ionisation_energy": 8.76, "electron_affinity": 3.5}, "bottom": {"ionisation_energy": 8.76, "electron_affinity": 3.5}, "gap": 5.26}}, "about_the_sites": "Coordinations are Hoppe's effective ones, with their weighted bond lengths, and charges are Bader's.", "with_the_dopants": {"in the top layer": {"search": "PET-MAD relaxed 178 starts, of which 0 left the phase, and r²SCAN+rVV10 relaxed 3. Of PET-MAD's starts, 4 came from the forms that like dopants or hosts take. The others ended +0.03 and +0.07 eV from this one.", "r²SCAN+rVV10_change_in_the_bonds_far_from_them_A": 0.0, "that_change_in_each_layer_from_the_top_A": [0.12, 0.05, 0.01, 0.01, 0.0, 0.0], "solution_energy_eV_per_Ti": {"r²SCAN+rVV10": -0.506, "r²SCAN": -0.512, "PBEsol": -0.507, "LDA": -0.47, "one-shot HSE06": -0.5, "methods_agree_on_the_sign": "yes"}, "change_from_the_undoped_film_in_the_top's_vacuum_over_the_bottom's_eV": {"r²SCAN+rVV10": -0.13, "r²SCAN": -0.13, "PBEsol": -0.12, "LDA": -0.13}, "the_film's_own_edges_eV": {"r²SCAN+rVV10": {"top": {"ionisation_energy": 7.86, "electron_affinity": 3.98}, "bottom": {"ionisation_energy": 7.99, "electron_affinity": 4.11}, "gap": 3.88}, "one-shot HSE06": {"top": {"ionisation_energy": 8.63, "electron_affinity": 3.36}, "bottom": {"ionisation_energy": 8.76, "electron_affinity": 3.49}, "gap": 5.27}}, "r²SCAN+rVV10_sites": [{"what": "Ti", "depth_under_the_top_layer_A": 0.08, "coordination": 4.3, "bond_A": 1.89, "bader_charge_e": 2.27}]}, "in the second layer": {"search": "PET-MAD relaxed 177 starts, of which 0 left the phase, and r²SCAN+rVV10 relaxed 1. Of PET-MAD's starts, 3 came from the forms that like dopants or hosts take.", "r²SCAN+rVV10_change_in_the_bonds_far_from_them_A": 0.02, "that_change_in_each_layer_from_the_top_A": [0.1, 0.15, 0.08, 0.02, 0.01, 0.01], "solution_energy_eV_per_Ti": {"r²SCAN+rVV10": -0.333, "r²SCAN": -0.337, "PBEsol": -0.292, "LDA": -0.242, "one-shot HSE06": -0.307, "methods_agree_on_the_sign": "yes"}, "change_from_the_undoped_film_in_the_top's_vacuum_over_the_bottom's_eV": {"r²SCAN+rVV10": -0.19, "r²SCAN": -0.19, "PBEsol": -0.17, "LDA": -0.17}, "the_film's_own_edges_eV": {"r²SCAN+rVV10": {"top": {"ionisation_energy": 7.81, "electron_affinity": 4.4}, "bottom": {"ionisation_energy": 8.0, "electron_affinity": 4.59}, "gap": 3.41}, "one-shot HSE06": {"top": {"ionisation_energy": 8.57, "electron_affinity": 3.52}, "bottom": {"ionisation_energy": 8.76, "electron_affinity": 3.7}, "gap": 5.06}}, "r²SCAN+rVV10_sites": [{"what": "Ti", "depth_under_the_top_layer_A": 2.57, "coordination": 5.7, "bond_A": 1.953, "bader_charge_e": 2.33}]}, "in the middle": {"search": "PET-MAD relaxed 179 starts, of which 0 left the phase, and r²SCAN+rVV10 relaxed 4. Of PET-MAD's starts, 5 came from the forms that like dopants or hosts take. The others ended +0.21, +0.31 and +0.36 eV from this one.", "r²SCAN+rVV10_change_in_the_bonds_far_from_them_A": 0.13, "that_change_in_each_layer_from_the_top_A": [0.16, 0.32, 0.42, 0.27, 0.06, 0.03], "solution_energy_eV_per_Ti": {"r²SCAN+rVV10": -0.009, "r²SCAN": -0.021, "PBEsol": 0.052, "LDA": 0.176, "one-shot HSE06": 0.123, "methods_agree_on_the_sign": "too close to tell"}, "change_from_the_undoped_film_in_the_top's_vacuum_over_the_bottom's_eV": {"r²SCAN+rVV10": 0.19, "r²SCAN": 0.19, "PBEsol": 0.19, "LDA": 0.19}, "the_film's_own_edges_eV": {"r²SCAN+rVV10": {"top": {"ionisation_energy": 8.02, "electron_affinity": 4.76}, "bottom": {"ionisation_energy": 7.83, "electron_affinity": 4.58}, "gap": 3.26}, "one-shot HSE06": {"top": {"ionisation_energy": 8.79, "electron_affinity": 3.83}, "bottom": {"ionisation_energy": 8.6, "electron_affinity": 3.64}, "gap": 4.96}}, "r²SCAN+rVV10_sites": [{"what": "Ti", "depth_under_the_top_layer_A": 7.72, "coordination": 5.4, "bond_A": 1.958, "bader_charge_e": 2.34}]}}, "r²SCAN+rVV10_structure_with_the_dopants_in_the_top_layer": {"cell_A": [[10.169, 0.0, 0.0], [0.0, 5.273, 0.0], [0.0, 0.0, 29.1]], "fractional_positions": {"O": "0.4863 0.3438 0.7588; 0.2006 0.3870 0.7558; 0.0039 0.7499 0.7496; 0.7228 0.7655 0.7484; 0.2287 0.8751 0.6978; 0.7423 0.2295 0.6871; 0.9982 0.2265 0.6839; 0.4855 0.2059 0.6746; 0.4995 0.7088 0.6738; 0.2471 0.3769 0.6703; 0.7518 0.7138 0.6624; 0.0030 0.7303 0.6617; 0.8025 0.0996 0.6021; 0.3080 0.1122 0.6005; 0.0461 0.3396 0.5983; 0.5665 0.3074 0.5952; 0.5349 0.7932 0.5829; 0.2918 0.6206 0.5768; 0.0604 0.8584 0.5747; 0.8099 0.6055 0.5733; 0.2509 0.2509 0.5077; 0.5010 0.2073 0.5074; 0.7521 0.2418 0.5069; 0.0006 0.2130 0.5053; 0.5010 0.7126 0.4959; 0.2524 0.7433 0.4941; 0.0006 0.7083 0.4936; 0.7506 0.7501 0.4935; 0.3098 0.1066 0.4278; 0.5610 0.3580 0.4263; 0.7920 0.1196 0.4239; 0.0354 0.2955 0.4185; 0.0668 0.8107 0.4061; 0.5475 0.8410 0.4016; 0.8078 0.6112 0.4010; 0.3033 0.6009 0.3994; 0.4967 0.2376 0.3392; 0.2491 0.2148 0.3386; 0.7533 0.8589 0.3295; 0.9907 0.7073 0.3271; 0.9965 0.2117 0.3270; 0.5002 0.7333 0.3153; 0.2448 0.7355 0.3146; 0.7305 0.3640 0.3056; 0.2141 0.2759 0.2530; 0.4917 0.2605 0.2482; 0.9943 0.8277 0.2423; 0.7124 0.8358 0.2412", "Zr": "0.3357 0.1824 0.7251; 0.6170 0.5024 0.7179; 0.8700 0.9162 0.7099; 0.6167 0.9920 0.6373; 0.1302 0.0428 0.6360; 0.8726 0.4317 0.6346; 0.4061 0.4730 0.6263; 0.8792 0.9481 0.5431; 0.1211 0.5144 0.5418; 0.3719 0.9481 0.5415; 0.6314 0.5079 0.5388; 0.1307 0.0089 0.4626; 0.8715 0.4477 0.4597; 0.6212 0.0130 0.4588; 0.3800 0.4485 0.4582; 0.9062 0.9716 0.3743; 0.3711 0.9361 0.3669; 0.1180 0.4917 0.3645; 0.6319 0.5374 0.3644; 0.3654 0.4201 0.2899; 0.6145 0.0541 0.2845; 0.1162 0.0025 0.2837; 0.8456 0.6534 0.2756", "Ti": "0.1200 0.5876 0.7138"}}, "notes_on_the_results": {"doubts": ["PET-MAD hasn't shown that the film with the dopants in the middle returns to its phase with the host's own atoms put back, so its values may include a lasting rearrangement of the host."]}, "run_times": ["a crystal's r²SCAN+rVV10 relaxation in VASP, with steps from PET-MAD, 10 runs (12 to 24 atoms): 274 to 1,537 s each on 16 vCPUs (AMD EPYC, Intel Xeon).", "a search of the faces with the learned potential PET-MAD, 4 runs (36 to 72 atoms): 146 to 364 s each on 16 vCPUs (AMD EPYC, Intel Xeon).", "a film's r²SCAN+rVV10 relaxation in VASP, with steps from PET-MAD, 13 runs (36 to 72 atoms): 512 to 1,731 s each on 16 vCPUs (AMD EPYC, Intel Xeon).", "a crystal's r²SCAN+rVV10 relaxation in VASP, with steps from PET-MAD, 3 runs (6 to 12 atoms): 218 to 446 s each on 8 vCPUs (AMD EPYC, Intel Xeon).", "a search of the dopants' sites with the learned potential PET-MAD, 6 runs (72 atoms): 128 to 194 s each on 32 vCPUs (AMD EPYC, Intel Xeon).", "a search of the dopants' sites with the learned potential PET-MAD, 8 runs (72 atoms): 16 to 192 s each on 8 vCPUs (AMD EPYC, Intel Xeon).", "a film's single points in VASP, in r²SCAN+rVV10, r²SCAN, PBEsol and the LDA, with Bader's charges by critic2, 4 runs (72 atoms): 1,544 to 1,956 s each on 16 vCPUs (AMD EPYC, Intel Xeon).", "a film's one-shot HSE06 single point in VASP, after one in r²SCAN+rVV10, 4 runs (72 atoms): 986 to 1,566 s each on 16 vCPUs (AMD EPYC, Intel Xeon).", "a crystal's single points in VASP, in r²SCAN+rVV10, r²SCAN, PBEsol and the LDA, with Bader's charges by critic2, 2 runs (6 to 24 atoms): 170 to 332 s each on 8 vCPUs (AMD EPYC).", "a crystal's one-shot HSE06 single point in VASP, after one in r²SCAN+rVV10 (24 atoms): 114 s on 16 vCPUs (Intel Xeon).", "a crystal's one-shot HSE06 single point in VASP, after one in r²SCAN+rVV10, 2 runs (6 to 12 atoms): 197 to 206 s each on 8 vCPUs (AMD EPYC).", "a crystal's single points in VASP, in r²SCAN+rVV10, r²SCAN, PBEsol and the LDA, with Bader's charges by critic2 (12 atoms): 179 s on 16 vCPUs (AMD EPYC)."]}